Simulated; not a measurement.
{"formula": "Cs3Li2UBr9", "space_group": "P-3m1", "property": "orbital make-up of the electronic states", "method": {"name": "r²SCAN+U (U = 1 eV on uranium), with Löwdin's projections of the states", "program": "dft", "known_error": "We haven't tested it with a U on an f shell, and without a U another choice of orbitals often changes a share by 10 to 60% of itself, and typically moves a centre by 0.1 eV, or by 0.3 for an early metal's d and 0.7 for a metal's p."}, "notes": ["The DFT code projects the states on free atoms' orbitals, made orthogonal by Löwdin's method, and our own script averages over energy, so counts and shares are approximate.", "A shell's centre is the mean energy of the middle 80% of its filled states, over all its element's atoms, and its marks are the means around their 10% and 90% points. Its count includes its share of the bonds, so a formally empty shell has one too.", "Energies are from the valence-band top, and states are counted down to −12 eV, or −17 for Cs 5p, U 6d and Br 4p. A shell may have gaps between its marks, so its centre is a mean and needn't be a level. Weight in a distant band can pull a mark far out, and the centre too.", "The U lowers the filled states of the shell that it acts on and raises the empty ones, so these figures depend on its size.", "In reality the 5f states of U are much changed by spin–orbit coupling and by correlation, which are left out, so their figures are only a rough guide.", "The shares of the highest filled and the lowest empty state are means over any states that are degenerate with them. Those within 0.3 eV can differ, since a flatter band nearby can outweigh that state.", "The rest of the states lies in shells that aren't named, such as most elements' outer s, or in no orbital, as between the atoms. Most metals' empty p shells aren't projected on, so their neighbours' counts and shares take in part of that weight.", "The empty d shell of Cs isn't projected on, so the other atoms' shares take in part of that weight.", "The d shell of U is wide enough to take in part of the neighbours' states, so its weight in the filled states can be too high.", "These states are calculated without spin–orbit coupling, which would split Br 4p and Cs 5p.", "The remaining notes are on the crystal's structure and ground state.", "The ground state's moments on uranium are the spins alone, without the orbital moments that spin–orbit coupling brings. The real moments on uranium, and their order, may be quite different, or they may vanish.", "In our tests on UO₂, CeO₂ and CeF₃, the gap in r²SCAN+U was about 1 to 3 eV too narrow (against the measured gaps in Chen and Kaltsoyannis, J. Phys. Chem. C 126, 11426, 2022; Lukens et al., Chemical Science, 2023; and Itoh et al., Journal of Luminescence, 2009).", "With spin–orbit coupling a gap in r²SCAN+U is usually too narrow, so it needn't be nearer the real one than the gap without.", "r²SCAN+U can choose the wrong magnetic order, or give one to a crystal that really has none."], "caution": "The crystal's structure or ground state is in some doubt; see the notes after the results.", "structure": {"cell": {"a": 7.866, "c": 9.86}, "sites": [["Cs", "1a", 0, 0, 0], ["Cs", "2d", "1/3", "2/3", 0.3034], ["Li", "2d", "1/3", "2/3", 0.8981], ["U", "1b", 0, 0, 0.5], ["Br", "3e", 0.5, 0, 0], ["Br", "6i", 0.1666, 0.8334, 0.6635]], "relaxed_in": "r²SCAN+U (U = 1 eV on uranium)", "starting_structure": "a calculated one from the Alexandria database"}, "values": {"filled_shells": {"Cs 5p": {"electrons_per_atom": 6.0, "centre_eV": -7.06, "lower_mark_eV": -7.1, "upper_mark_eV": -6.9}, "U 6d": {"electrons_per_atom": 2.3, "centre_eV": null, "lower_mark_eV": null, "upper_mark_eV": -2.1}, "U 5f": {"electrons_per_atom": 2.8, "centre_eV": -0.77, "lower_mark_eV": -2.0, "upper_mark_eV": -0.1}, "Br 4p": {"electrons_per_atom": 5.5, "centre_eV": -1.62, "lower_mark_eV": -2.8, "upper_mark_eV": -0.6}}, "shares_within_0.3_eV_of_the_valence_band_top_percent": {"Br 4p": 58, "U 5f": 41, "the rest": 1}, "shares_within_0.3_eV_of_the_conduction_band_bottom_percent": {"U 5f": 85, "Br 4p": 13, "the rest": 2}, "shares_of_the_highest_filled_state_percent": {"U 5f": 52, "Br 4p": 47}, "shares_of_the_lowest_empty_state_percent": {"U 5f": 88, "Br 4p": 10, "the rest": 3}, "other_spins_edge_below_the_valence_band_top_eV": 0.16, "other_spins_edge_above_the_conduction_band_bottom_eV": 1.02, "top_and_bottom_have_opposite_spins": false}, "ground_state": {"method": "r²SCAN+U", "program": "dft", "energy_above_hull_meV_per_atom": 16, "magnetic_order": "ferromagnetic", "kind_of_order_is_decided_in_this_method": false}, "notes_on_the_results": {"notes": ["Part of U 6d lies far down, among the s bands, which pull its lower mark down to −14.2 eV, and can pull its centre too, which comes out at −4.26 eV, so neither is given as a value.", "The highest energy at which Cs 5p holds most of the states is −6.85 eV, and the next band begins 3.20 eV above that.", "The remaining notes are on the crystal's structure and ground state.", "The magnetic order is undecided, since the lowest states are too close to rank with confidence. The spins lie 7.9 Å or more apart and hardly couple, so they would be paramagnetic at all but the lowest temperatures.", "The gap depends on the order: in r²SCAN+U and on the same k-points, another state, with opposed spins and no net moment, has a gap that is 0.09 eV wider.", "The electrons with a U may settle in several states, and this is the lowest that a search found in this cell."]}, "run_times": {"this_property": ["r²SCAN+U single point with density of states (15 atoms, 48 k-points, 384-point k-mesh for the density of states, spin-polarised): 50 s on 16 vCPUs (Intel Xeon)."]}}